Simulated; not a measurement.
{"formula": "V5Si3", "space_group": "P6_3/mcm", "property": "surface energy and work function", "of": {"face": "(0 0 0 1)", "termination": "half a plane of V, with V3Si3 at 1.20 Å beneath it as cut"}, "method": {"name": "r²SCAN on a slab", "program": "dft", "known_error": "In our r²SCAN tests on four faces of Fe and Ni, work functions were 0.25 to 1.0 eV too low, and Fe's mean surface energy matched measurement; other magnets' are untested."}, "notes": ["Those differ slightly, which adds to the error of any difference between the runs, and can by itself fail a check.", "The slab was started in the crystal's magnetic order, and no other was tried at the face.", "The surface stress is rough: in our test on one face of a metal, it went from 0.8 to 1.9 N/m with the mesh and the thickness.", "The moments are sizes, for each element's outermost atoms, however deep those lie. Each is within a sphere whose radius is about 0.4 of its atom's shortest bond, so a change in that bond at the face changes the value by that alone.", "The cut leaves half of one plane on each side, and a face that ends in a whole plane can have very different values.", "The cut breaks 32.0 V–V (2.40 to 2.98 Å) and 27.4 V–Si (2.49 to 2.62 Å) bonds per nm², for the two new faces together.", "The slab is bare and stoichiometric. A learned potential (PET-OMat) chose its cut and starting positions, from which r²SCAN relaxed it. A reconstruction may have been missed, and no other thickness was tried.", "The remaining notes are on the crystal's structure and ground state.", "A real form can lie above another if it is made at high pressure or temperature. DFT can also misrank two forms, as r²SCAN puts rutile above anatase, and hcp Co above bcc.", "r²SCAN can give a metal moments that are too large, or that the real one lacks, and can choose the wrong order."], "caution": "The crystal's structure or ground state is in some doubt; see the notes after the results.", "values": {"surface_energy_J_per_m2": 2.3, "work_function_eV": 3.68, "tensile_surface_stress_averaged_over_directions_N_per_m": 2.6, "outer_atoms_move_out_from_slab_middle_A": {"V": -0.06}, "moment_within_spheres_of_topmost_atoms_μB": {"V": 1.55}, "their_moment_within_spheres_in_the_crystal_μB": {"V": 0.27}}, "structure": {"cell": {"a": 7.106, "c": 4.802}, "sites": [["V", "4d", "1/3", "2/3", 0], ["V", "6g", 0.2463, 0, 0.25], ["Si", "6g", 0.6047, 0, 0.25]], "relaxed_in": "r²SCAN", "starting_structure": "a calculated one from the Materials Project", "slab": {"atoms": 48, "thickness_A": 14.4, "surface_cell": {"a": 7.11, "b": 7.11, "gamma": 120.0}}}, "ground_state": {"method": "r²SCAN", "program": "dft", "energy_above_hull_meV_per_atom": 45, "magnetic_order": "ferrimagnetic", "kind_of_order_is_decided_in_this_method": false}, "notes_on_the_results": {"notes": ["Another cut of this face gives 2.24 J/m², as the mean of its two sides.", "The remaining notes are on the crystal's structure and ground state.", "The crystal lies 45 meV per atom above another structure of this formula, a measured one (COD 1539602) in space group I4/mcm.", "The magnetic order is undecided, since the lowest states are too close to rank with confidence."]}, "run_times": {"this_property": ["The learned potential PET-OMat, first guess at the structure, which DFT may not use (16 atoms): 10 s on 4 vCPUs (AMD EPYC).", "The learned potential PET-OMat, screening and relaxations of candidate slabs, 4 runs (at most 96 atoms): from 57 s (1 face) to 4.0 min (11 faces) on 16 vCPUs (AMD EPYC), summing to 7.5 min.", "r²SCAN relaxation in a fixed cell, 3 runs (spin-polarised, cell with vacuum): from 59 s (32 atoms, 48 k-points, 4 steps) to 2.2 min (48 atoms, 36 k-points, 5 steps) on 16 vCPUs (AMD EPYC), summing to 4.5 min.", "r²SCAN single point, 8 runs (spin-polarised): from 17 s (16 atoms, 896 k-points) to 7.5 min (48 atoms, 56 k-points, cell with vacuum) on 16 vCPUs (AMD EPYC), summing to 16 min.", "r²SCAN relaxation in a fixed cell (48 atoms, 30 k-points, spin-polarised, cell with vacuum, 6 steps): 2.1 h on 16 vCPUs (AMD EPYC).", "r²SCAN relaxation in a fixed cell (48 atoms, 30 k-points, spin-polarised, cell with vacuum, 6 steps): 88 min on 32 vCPUs (AMD EPYC).", "r²SCAN relaxation in a fixed cell, with its SCF unconverged (48 atoms, 30 k-points, spin-polarised, cell with vacuum): 18 min on 16 vCPUs (AMD EPYC).", "Together these used 94 vCPU-hours.", "These runs were for 5 cuts of its faces together."]}}